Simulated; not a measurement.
{"formula": "MoMn5Co6", "space_group": "Immm", "property": "orbital make-up of the electronic states", "method": {"name": "r²SCAN, with Löwdin's projections of the states", "program": "our DFT code", "known_error": "In our tests on 61 crystals, our DFT code and VASP agreed within 0.05 eV on a centre and 1 point on a share nine times in ten, but another choice of orbitals often changes a share by 10 to 60% of itself, and typically moves a centre by 0.1 eV, or by 0.3 for an early metal's d and 0.7 for a metal's p."}, "notes": ["Our DFT code projects the states on free atoms' orbitals, made orthogonal by Löwdin's method, and our own script averages over energy, so counts and shares are approximate.", "A shell's centre is the mean energy of the middle 80% of its filled states, over all its element's atoms, and its marks are the means around their 10% and 90% points. Its count includes its share of the bonds, so a formally empty shell has one too.", "Energies are from the Fermi level, and states are counted down to −12 eV, or −17 for Mo 4d. A shell may have gaps between its marks, so its centre is a mean and needn't be a level. Weight in a distant band can pull a mark far out, and the centre too.", "Densities of states are of both spins, and are converged to about 5%, except beside narrow peaks and in dips. Those at the Fermi level are averaged over about 0.1 eV, so beside a steep edge they take in its tail.", "The rest of the states lies in shells that aren't named, such as most elements' outer s, or in no orbital, as between the atoms. Most metals' empty p shells aren't projected on, so their neighbours' counts and shares take in part of that weight.", "The remaining notes are on the crystal's structure and ground state.", "r²SCAN puts the magnetic metals Cr, Fe and Co too low in energy beside many of their compounds, so one that has been made can seem unstable, most of all where that element is among its competing phases.", "r²SCAN can give a metal moments that are too large, or that the real one lacks, and can choose the wrong order.", "r²SCAN's large moments on Mn made several metals' volumes over 5% too large in our tests."], "values": {"filled_shells": {"Mo 4d": {"electrons_per_atom": 5.4, "centre_eV": -3.34, "lower_mark_eV": -4.9, "upper_mark_eV": -1.1}, "Mn 3d": {"electrons_per_atom": 5.7, "centre_eV": -2.19, "lower_mark_eV": -4.2, "upper_mark_eV": -0.7}, "Co 3d": {"electrons_per_atom": 7.8, "centre_eV": -2.03, "lower_mark_eV": -4.0, "upper_mark_eV": -0.8}}, "states_at_the_fermi_level_per_eV_per_atom": 0.51, "mean_states_per_eV_per_atom_in_ranges_from_the_fermi_level": {"−1.5 to 0 eV": 1.76, "−0.3 to 0 eV": 0.59, "0 to 0.3 eV": 0.45, "0 to 1.5 eV": 0.43}, "shares_at_the_fermi_level_percent": {"Co 3d": 35, "Mn 3d": 33, "Mo 4d": 11, "the rest": 20}, "states_at_the_fermi_level_per_eV_per_atom_of_its_element": {"Mo 4d": 0.7, "Mn 3d": 0.41, "Co 3d": 0.36}}, "structure": {"cell": {"a": 4.075, "b": 5.784, "c": 12.215}, "sites": [["Mo", "2a", 0, 0, 0], ["Mn", "2d", 0.5, 0, 0.5], ["Mn", "4i", 0, 0, 0.3328], ["Mn", "4j", 0.5, 0, 0.1692], ["Co", "4h", 0, 0.2506, 0.5], ["Co", "8l", 0, 0.2491, 0.1656]], "relaxed_in": "r²SCAN", "starting_structure": "a calculated one from the Alexandria database"}, "ground_state": {"method": "r²SCAN", "program": "our DFT code", "energy_above_hull_meV_per_atom": 35, "magnetic_order": "ferromagnetic"}, "notes_on_the_results": {"notes": ["Within 1.5 eV of the Fermi level the density of states, per eV and atom and averaged over about 0.1 eV, is highest (2.98) at −1.05 eV. It stays above half of that from −1.88 to −0.68 eV, which reaches beyond those 1.5 eV. Within 1.5 eV of the Fermi level it is lowest (0.32) at +0.85 eV."]}, "run_times": {"this_property": ["Our DFT code, r²SCAN single point with density of states (12 atoms, 9×9×9 k-mesh, 17×17×17 k-mesh for the density of states, spin-polarised): 2.2 min on 16 vCPUs (AMD EPYC)."]}}